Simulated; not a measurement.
{"step": "Rh(cod)(Cp)* → Rh(cyclo[CH2CH2CHCHCH2CHCHCH])(Cp)* + H*", "covered_by": "CO*, 12 in the cell, or 7.6 a nm²", "abbreviations": {"cod": "1,5-cyclooctadiene, C8H12", "Cp": "cyclopentadienyl, C5H5"}, "face": "Rh(111)", "about": "Part of a network of reactions for the thermal atomic layer deposition of Rh on itself. The slab was cut from the crystal at rev-vdW-DF2's lattice (a = 3.811 Å), and is 6.6 Å thick, with its lowest 50% of atoms held. In rev-vdW-DF2's tests of this slab with Cl, CO and an adatom, a finer k-mesh than the energies' moved an energy of adsorption by up to 0.01 eV (0.6%), a wider cell (where the site was the same) by 0.04 eV (2.1%), and more held layers by 0.06 eV (3.0%), where the percentages are of those energies' mean size. The clean slab has no moment in rev-vdW-DF2, but r²SCAN+rVV10 has a magnetic state that is 3 meV an atom lower, which isn't used.", "method": "Plane-wave PAW DFT in our DFT code. rev-vdW-DF2 made the structures and vibrations, from starts that learned potentials proposed, and r²SCAN+rVV10, optB88-vdW and RPBE are single points on those structures. optB88-vdW is close kin to rev-vdW-DF2, so their agreement shows little. RPBE has no dispersion, so it binds large fragments too weakly, to the slab and to each other. A star marks what is adsorbed. Energies are electronic, with no zero-point energy unless they say so. PET-MAD ran with D3 dispersion. The slab is Rh100, with its lowest 50 atoms held, in a cell of 1.57 nm² by 27.5 Å, with a dipole correction. Its k-mesh is 2×2 shifted for structures and 3×3 for energies, which are extrapolated from a Gaussian smearing of 0.2 eV. Each energy had a search for lower electronic states. rev-vdW-DF2's also tested for a magnet, and the other methods have spin only where it found one. In a bond or a structure the slab's atoms are marked (s) and the layer's (l), and z is from the slab's highest atom under the layer alone. Atoms count as bonded within 1.22 times the sum of their covalent radii plus 0.1 Å, and hollows of different stacking aren't told apart. Wavenumbers are with the slab held still, so by the reduced mass the stretch of a bond to one of its atoms is too low, by up to about half where that atom is much the lighter. The layer is held still too, so the stretch of a heavy atom's bond to one of its light atoms can be several times too low. The layer's copies are spectators, and whatever the equation names is added to them. Every structure has that same count, which stay whole on the slab but are arranged anew, and its energy is taken against the layer alone, as its own search arranged it, which needn't be the lowest way. What is added can squeeze the spectators into the rest of a small cell, which can cost more than on a wide face at this coverage. Only a metal atom that is added, bare or in a complex, may bond to spectators, and not if one of its ligands is their like. Any other bond to one counts as another species, and so as another step. Whether such a layer would form, or last at a process's temperature, isn't tested here. Each reactant and product is at its lowest found, in a cell of its own with the whole layer. But Rh(cod)(Cp)* was sought by landing the free molecule, so a lower form may lie behind a barrier. A path may pass through such a form, and the values still count from the given one.", "the_layer_alone_in_rev-vdW-DF2": {"copies_by_their_bonds": {"C to 3 Rh": 9, "C to 1 Rh": 3}}, "search": "The learned potential PET-MAD began 18 scans and 40 guesses with the bonds half made, tried tops in 80 further arrangements of the spectators, and refined the lowest. DFT tried 3 of its lowest paths, and a lower one may exist. Moves between sites, of the spectators too, are taken to be faster than the step.", "known_errors": ["Against 15 barriers of small molecules on Ru, Rh, Ir and NiAl, derived from measurements (three are those of functionals that match molecular beams, one of them RPBE), the mean absolute error was 0.41 eV (46% of the mean size) in rev-vdW-DF2, 0.50 (55%) in r²SCAN+rVV10, 0.35 (39%) in optB88-vdW and 0.16 (18%) in RPBE. On average rev-vdW-DF2 put the 7 from the gas 0.56 eV (77%) too low, the 5 splittings on the surface 0.29 eV (31%) too low and the 3 recombinations 0.28 eV (22%) too high. In rev-vdW-DF2, 29 differences between them of over 0.2 eV (0.87 on average) were 58% off, and 86% had the right sign. So rev-vdW-DF2 missed our pass mark (0.2 eV and 25%, with differences under 50% off and 85% right in sign). RPBE met it. Trends between faces are barely tested. No measured case had a halogen, a precursor or a large ligand, or was on Mo or a silicide.", "In all 26 whole reactions that were checked against tabulated enthalpies (of metal halides, carbonyls and RuO₄), all four methods put the way from the gaseous precursor to the film too far uphill, by a mean 1.6 to 1.9 eV a molecule (47% to 57% of the mean size). Their spread doesn't show this error, and how it's shared among the steps is unknown.", "That check is of clean faces. Among spectators only two values were checked, water's binding among O on Ru and CO's barrier to burning among O on Rh (with 0.44 of a layer, against the measured 0.5), and the mean absolute error was 0.18 eV (20% of the mean size) in rev-vdW-DF2, 0.33 (37%) in r²SCAN+rVV10, 0.18 (21%) in optB88-vdW and 0.27 (30%) in RPBE. These are too few for a pass.", "A lower arrangement may exist. A fragment that is no step's reactant has seldom had such a start.", "Of 161 random states and tops on covered faces, a search twice as long from another seed found one lower by over 0.1 eV for 29 (18%), by 1.12 eV at most, and only a higher one for 25. It found one for 1 of the 2 that had none.", "In 14 random cases with no spin in the narrower cells, VASP's r²SCAN+rVV10 gave the saddles' heights over their two ends within 0.008 eV of this program's on average (1.0% of their mean size), and 0.04 eV at worst."], "outcome": "The top is a saddle that was converged on DFT's forces, with a negative curvature along its mode. DFT relaxations from its two sides gave the structures before and after it. Those could stop at 0.05 eV/Å, so either may be a shelf and no true minimum.", "top_above_the_reactants_eV": {"covered": {"rev-vdW-DF2": 1.11, "r²SCAN+rVV10": 1.28, "optB88-vdW": 0.92, "RPBE": 0.69, "range": "0.59 eV, 59% of their mean size (0.36 eV without RPBE)"}, "clean": {"rev-vdW-DF2": 0.83, "r²SCAN+rVV10": 0.88, "optB88-vdW": 0.77, "RPBE": 0.9}}, "top_above_the_free_molecule_eV": {"covered": {"rev-vdW-DF2": -1.38, "r²SCAN+rVV10": -1.67, "optB88-vdW": -1.55, "RPBE": 0.81, "range": "2.48 eV, 183% of their mean size (0.29 eV without RPBE)", "signs": "differ, but only by RPBE's"}, "clean": {"rev-vdW-DF2": -0.71, "r²SCAN+rVV10": -1.05, "optB88-vdW": -0.73, "RPBE": 1.08}}, "rise_of_the_top_from_the_clean_face_eV": {"rev-vdW-DF2": -0.67, "r²SCAN+rVV10": -0.62, "optB88-vdW": -0.82, "RPBE": -0.27, "range": "0.55 eV, 92% of their mean size (0.20 eV without RPBE)", "signs": "agree"}, "rates": {"about": "By transition-state theory, at kT/h over the highest in free energy of the top and the two sides, with no tunnelling, diffusion or count of equivalent paths. Where two fragments meet, a constant is per site, and is to be multiplied by both coverages. The adsorbate's atoms vibrate harmonically on a rigid slab, with imaginary modes and those under 50 cm⁻¹ raised to that, which understates the entropy of what is loosely bound. They leave out the layer's own vibrations and the entropy of its arrangements. The products apart have no energy here, so no rise to them is counted.", "°C": [200, 300, 400], "forward": {"rev-vdW-DF2_zero_point_change_to_the_top_eV": -0.1, "rev-vdW-DF2_prefactor_over_the_top_at_300_°C_per_s": "2.4e+13", "log10_rate_constant_per_s": {"rev-vdW-DF2": [2.6, 4.5, 5.9], "r²SCAN+rVV10": [0.7, 3.0, 4.6], "optB88-vdW": [4.6, 6.2, 7.3], "RPBE": [7.0, 8.2, 9.0], "range": [6.3, 5.2, 4.4], "range_without_RPBE": [3.9, 3.2, 2.7]}}, "from_the_gas": {"about": "Of an ideal gas that is trapped at every collision, and then either leaves or takes this step, on 15 sites a nm². It assumes a free way to where the path begins, which may be a ready hole in the layer, so the real chance may be orders of magnitude lower.", "collisions_per_site_and_s_at_10_Pa": [4900.0, 4400.0, 4100.0], "log10_chance_per_collision_if_the_way_in_is_free": {"rev-vdW-DF2": [0.0, 0.0, 0.0], "r²SCAN+rVV10": [0.0, 0.0, 0.0], "optB88-vdW": [0.0, 0.0, 0.0], "RPBE": [-13.3, -11.7, -10.6], "range": [13.3, 11.7, 10.6], "range_without_RPBE": [0.0, 0.0, 0.0]}}}, "in_rev-vdW-DF2": {"apart": {"Rh(cod)(Cp)*": "C to 1 Rh (×5)"}, "along_the_path": {"before": {"eV_against_the_top_on_the_structures_mesh": -0.17, "parting_C16–H18_Å": 1.19, "bonded": "H to 1 Rh"}, "top": {"eV_against_the_top_on_the_structures_mesh": 0.0, "parting_C16–H18_Å": 1.6, "bonded": "H to 1 Rh"}, "after": {"eV_against_the_top_on_the_structures_mesh": -0.5, "parting_C16–H18_Å": 2.98, "bonded": "H to 3 Rh"}}, "at_the_top": {"bonds_to_the_slab_Å": {"H18–Rh(s)": [1.64]}, "own_bonds_Å": {"Rh1–C2": 2.22, "Rh1–C4": 2.2, "C2–C4": 1.4, "C4–C6": 1.51, "C6–C9": 1.53, "Rh1–C12": 2.19, "C9–C12": 1.52, "Rh1–C14": 2.12, "C12–C14": 1.42, "Rh1–C16": 2.48, "C14–C16": 1.43, "C2–C19": 1.51, "C16–C19": 1.52, "Rh1–C22": 2.2, "Rh1–C24": 2.21, "C22–C24": 1.44, "Rh1–C26": 2.21, "C24–C26": 1.43, "Rh1–C28": 2.27, "C26–C28": 1.44, "Rh1–C30": 2.27, "C22–C30": 1.44, "C28–C30": 1.42}, "bader_charge_e": 0.85, "bader_charges_e": {"Rh1": 0.54, "C2": -0.09, "C4": -0.07, "C6": 0.06, "C9": 0.05, "C12": -0.08, "C14": -0.09, "C16": -0.08, "C19": 0.07, "C22": -0.08, "C24": -0.08, "C26": -0.09, "C28": -0.08, "C30": -0.06}, "work_function_eV": {"the_layer_alone": 6.87, "with_it": 4.79}, "wavenumbers_cm-1": "381i 28 39 53 60 65 72 90 120 151 176 224 253 305 317 332 344 350 356 397 412 476 487 542 566 575 605 678 686 786 800 805 807 812 815 833 849 862 876 887 901 922 929 942 954 975 984 987 1003 1032 1040 1050 1069 1103 1120 1131 1171 1200 1202 1229 1247 1268 1286 1322 1333 1339 1341 1360 1392 1397 1416 1418 1426 1431 1462 1480 1562 2924 2938 2970 3006 3027 3029 3036 3045 3048 3064 3077 3134 3141 3148 3154 3160", "to_the_nearest_spectators_Å": ["H17–O(l) 2.17", "H10–O(l) 2.32", "H23–O(l) 2.50"], "structure_Å": "Rh1 0.00 0.00 5.11; C2 1.87 1.20 5.09; H3 2.55 0.68 5.77; C4 0.83 1.97 5.63; H5 0.82 2.04 6.72; C6 0.09 3.08 4.91; H7 0.73 3.98 4.85; H8 -0.77 3.36 5.53; C9 -0.41 2.66 3.53; H10 -1.26 3.29 3.24; H11 0.36 2.83 2.76; C12 -0.85 1.21 3.50; H13 -1.93 1.04 3.43; C14 -0.05 0.14 2.99; H15 -0.54 -0.75 2.59; C16 1.38 0.10 3.05; H17 1.82 -0.90 3.01; H18 1.78 0.31 1.52; C19 2.27 1.19 3.64; H20 3.32 0.89 3.52; H21 2.16 2.16 3.15; C22 -1.57 -1.51 5.40; H23 -2.33 -1.72 4.65; C24 -1.67 -0.54 6.45; H25 -2.51 0.12 6.65; C26 -0.44 -0.59 7.19; H27 -0.18 0.03 8.04; C28 0.38 -1.63 6.63; H29 1.37 -1.92 6.98; C30 -0.32 -2.20 5.54; H31 0.04 -2.99 4.88; Rh(s) 1.87 0.20 -0.11; O(l) 1.80 -3.01 2.52; O(l) -3.45 3.33 2.49; O(l) -3.54 -1.16 2.54"}}, "notes": ["In RPBE the reactant lies above the free molecule at this structure, so barriers and rates from that state mean little there."], "doubts": ["The barrier to getting through the layer from the gas has no estimate here, and may be what limits this step."], "run_times": ["a search for a fragment's layers with the learned potential PET-MAD (162 atoms): 3,281 s on 16 vCPUs (AMD EPYC).", "anneals by molecular dynamics, and relaxations with a learned potential, and not DFT (124 atoms): 139 s on one shared H100.", "relaxations with a learned potential, and not DFT (124 atoms): 2 s on one shared H100.", "rev-vdW-DF2 relaxation of a slab in our DFT code, 4 runs (124 atoms): 182 to 451 s each on 16 vCPUs (AMD EPYC, Intel Xeon).", "rev-vdW-DF2 single point on a slab in our DFT code, with a search for lower electronic states, 4 runs (124 to 155 atoms): 228 to 2,929 s each on 16 vCPUs (AMD EPYC, Intel Xeon).", "a search for a fragment's poses with the learned potential PET-MAD (131 atoms): 1,422 s on 16 vCPUs (AMD EPYC).", "a search for a step's saddles with the learned potential PET-MAD, 2 runs (131 to 155 atoms): 2,902 to 3,098 s each on 16 vCPUs (AMD EPYC).", "a search for a fragment's poses among spectators with the learned potential PET-MAD (155 atoms): 828 s on 16 vCPUs (AMD EPYC).", "rev-vdW-DF2 search for a saddle and its ends in our DFT code, with the learned potential PET-MAD choosing the steps (155 atoms): 3,268 s on 16 vCPUs (AMD EPYC).", "r²SCAN+rVV10 single point on a slab in our DFT code, with a search for lower electronic states, 2 runs (124 to 155 atoms): 715 to 824 s each on 16 vCPUs (AMD EPYC, Intel Xeon).", "optB88-vdW single point on a slab in our DFT code, with a search for lower electronic states, 2 runs (124 to 155 atoms): 180 to 193 s each on 16 vCPUs (AMD EPYC).", "RPBE single point on a slab in our DFT code, with a search for lower electronic states, 2 runs (124 to 155 atoms): 138 to 197 s each on 16 vCPUs (Intel Xeon).", "rev-vdW-DF2 force constants of an adsorbate by finite differences in our DFT code, 6 runs (155 atoms): 1,292 to 5,908 s each on 16 vCPUs (AMD EPYC, Intel Xeon)."]}